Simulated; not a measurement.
{"reaction": "[Cu(H₂O)₆]²⁺ + C₂H₄O₇P₂⁴⁻ ⇌ [Cu(C₂H₅O₇P₂)(OH)(H₂O)₂]²⁻ + 3 H₂O", "what": "Binding of C₂H₄O₇P₂⁴⁻, to give Cu(II) with 1 × 1-hydroxyethane-1,1-diphosphonate, at a net charge of −2", "ligand": {"name": "1-hydroxyethane-1,1-diphosphonate", "as_a_neutral_molecule": "C₂H₈O₇P₂", "SMILES_without_its_movable_protons,_and_with_its_donors_numbered": "[O-:1]P([O-:2])(=[O:3])C(C)([O-:7])P([O-:4])([O-:5])=[O:6]"}, "about": "An equilibrium in water at 25 °C and infinite dilution, of the sort that decides what wet etches, cleans and polishes dissolve and keep in solution. A complex here has one central atom, and is given in its lowest form found, with whatever number of bound waters that has. Ions and ligands are crossed to fill series, so many of these species would really precipitate, polymerise or react further, or form too slowly to be seen, and none of that is considered.", "series": ["Binding of C₂H₄O₇P₂⁴⁻, to give M(II) with 1 × 1-hydroxyethane-1,1-diphosphonate, at a net charge of −2", "Binding of L, with a charge of −4, to give Cu(II) with 1 × L, at a net charge of −2", "Binding of C₂H₄O₇P₂⁴⁻, to give Cu(II) with n × 1-hydroxyethane-1,1-diphosphonate, at a net charge of +2 − 4n"], "method": {"solvent": "There are two models of the water, both inside a continuum. The fuller one gives each solute 12 explicit outer waters, beyond any that are bound to its centre. The other has no outer waters. The continuum has no hydrogen bonds, and hydrates small or highly charged ions too weakly, so without outer waters a reaction that neutralises charge is often too favourable by many powers of ten.", "structures": "The learned potential OrbMol-v2, with a cheap continuum and corrections from DFT, searched the number of bound waters, the donors, the protons' places, the shape and the conformation. The lowest forms were then relaxed in B3LYP-D4 by PySCF, in C-PCM water with SMD's radii, with def2-SVP on H to F, def2-TZVP on heavier atoms (less the main groups' f functions), and diffuse functions on N, chalcogens and halogens. They were ranked by their free energy in ωB97M-V, the main method, less 8 kJ/mol for each bound water, which is our estimate of its gain from outer waters. The lowest was given outer waters, as were any close second and any likely form with one or two more bound waters, which may last only among outer ones. The lowest of those was then taken, by that method and the potential's vibrations, or by DFT's own where those were in doubt. It's used in every method. The model with no outer waters uses the form from which that cluster was begun, which needn't be its own lowest. Except under its clusters, a species is described below as it is with no outer waters.", "outer_waters": "The learned potential searched about 250 arrangements of the outer waters on that form, and B3LYP-D4 relaxed the whole of the likeliest cluster in which the solute keeps its protons and ligands. Its vibrations are from one-sided differences of DFT's forces, less the potential's estimate of their anharmonic error. A solute X has the chemical potential of X(H₂O)₁₂, less that of (H₂O)₁₂ at a twelfth of the liquid's concentration. One minimum so stands for the liquid's many arrangements. Bound waters may come off as it relaxes, which leaves more than 12 outer ones, and those further ones are subtracted at water's own chemical potential. The solute's conformation isn't searched again among the waters, so it may keep an inner hydrogen bond that they would really open. A free ligand, or an ion with only water's ligands, usually has the mean of two or three independent searches. Any CCSD(T) value with outer waters is ωB97M-V's, plus what CCSD(T) changes in the reaction without them, in which each proton is for this counted as H₃O⁺ less H₂O. There is none if a species has another form among the waters.", "free_energies": "All methods share the terms for nuclear motion: a rigid rotor with B3LYP-D4's unscaled harmonic vibrations, from differences of its forces, with Grimme's free-rotor entropy for modes under about 100 cm⁻¹. Small imaginary wavenumbers, which waters' nearly free turns often give, count as real. The terms include the spin's multiplicity and the symmetry number, which for a complex and its clusters is that of its donors on the nearest ideal polyhedron, halved if it's chiral and its ligand isn't. A linear complex has the whole molecule's, if that is larger. Other forms, conformers and orbital degeneracy aren't counted. Solutes are at 1 mol/L, and water is the pure liquid.", "stand_ins": "So it searched again, with a closed-shell element standing in for the centre, for the forms and outer waters of [Cu(C₂H₅O₇P₂)(OH)(H₂O)₂]²⁻. DFT relaxed both results with the real element, and the second was taken if it was clearly lower or a new form.", "energies": "Final energies are single points by PySCF, in the def2-TZVPD basis with density fitting, in SMD's continuum of water at 25 °C, with SMD18's radii for Br and I and at least 2 Å for each metal. Elements past Kr have def2's scalar-relativistic core potentials, and there is no other relativity, no spin–orbit coupling and no counterpoise correction. The second continuum is C-PCM, with 1.2 times the van der Waals radii (1.32 Å for H, and at least 2.4 Å for metals) and no surface tensions. The values in a vacuum are on the same structures. There most ions with two or more negative charges don't bind their last electrons, which only the basis holds in. Open shells are unrestricted. Several fillings of the centre's open shell were tried where its levels lie close.", "water": "With outer waters, a water molecule's chemical potential is the step from (H₂O)₁₂ to (H₂O)₁₃, by the means of about 16 searches of each. Without them, it's that of one molecule in the continuum, at 55.34 mol/L.", "properties": "Charges, spins and Wiberg's bond orders are of ωB97M-V's orbitals in SMD, in intrinsic atomic orbitals that are built on the free atoms' Hartree–Fock orbitals. The frontier levels are that calculation's too, where the lowest empty one is often a diffuse state, and the dipole is about the centre of mass.", "tests": "Of 464 species that were searched again with twice the starts, 13 came out over 14 kJ/mol lower with outer waters, which is 2.5 powers of ten in a constant, and 13 as much higher. The largest fall was 25 kJ/mol. Of 925 searches of outer waters on ions that had several, 1 ended over 25 kJ/mol above their middle one, or the lower of two. Such a stray is left out, but wouldn't be noticed in a complex with a ligand, which nearly always has only one. In 189 reactions with no outer waters, ωB97M-V/def2-QZVPPD was 2.9 kJ/mol from the main method on average (4.2% of their free energies' mean size). In 189 reactions with no outer waters, ωB97M-V by Psi4 was 0.9 kJ/mol from the main method on average (1.3% of their free energies' mean size).", "runs": "The runs below include those on rival forms, whose warnings needn't apply to the forms that are used."}, "results": [{"model": "with 12 outer waters", "equation": "[Cu(H₂O)₆]²⁺ + C₂H₄O₇P₂⁴⁻ ⇌ [Cu(C₂H₅O₇P₂)(OH)(H₂O)₂]²⁻ + 3 H₂O", "known_error": "Against 553 binding constants that were measured, or follow from measured constants, ωB97M-V's values with 12 outer waters were 2.5 powers of ten off on average (50% of their mean size), with a mean error of +1.8. The other methods' average misses were: PBE0-D3(BJ) 3.3, r²SCAN-D4 2.9, CCSD(T) 2.5 (on 131). Between like-charged cases that differ only in the ion or the ligand, the 2741 changes were off by 67% of their measured mean size, and 92% of the 1754 of a power of ten or more had the right sign. Within one oxidation state, the 2708 changes were off by 67% of their measured mean size, and 92% of the 1736 of a power of ten or more had the right sign. The check of ωB97M-V, whose marks were 2 powers of ten, 50% and 85%, was missed. For the 172 with a ligand that we class, like this one, as binding by two donors, the mean error was +2.3, with a standard deviation of 1.8. For the 20 with this case's charges, the mean error was +9.3, with a standard deviation of 4.6. For the 59 with this ion, the mean error was +2.8, with a standard deviation of 2.0. For the 5 with this ligand, the mean error was +2.5, with a standard deviation of 1.8.", "scatter": "Independent searches of one solute's outer waters scatter by about 6 kJ/mol, which here is a standard deviation of about 1.3 in the value.", "log₁₀ K of binding": {"ωB97M-V": 14.6, "PBE0-D3(BJ)": 17.3, "r²SCAN-D4": 16.4}, "agreement": "The 3 methods agree in sign, and span 2.7, or 18% of ωB97M-V's value. They share the structures and the model of the water, whose errors aren't in that spread."}, {"model": "with no outer waters", "equation": "[Cu(H₂O)₆]²⁺ + C₂H₄O₇P₂⁴⁻ ⇌ [Cu(C₂H₅O₇P₂)(OH)(H₂O)₂]²⁻ + 3 H₂O", "known_error": "Against 553 binding constants that were measured, or follow from measured constants, ωB97M-V's values with no outer waters were 9.3 powers of ten off on average (185% of their mean size), with a mean error of +9.3. The other methods' average misses were: PBE0-D3(BJ) 10.0, r²SCAN-D4 10.1, LC-ωPBE-D3(BJ) 10.4, CCSD(T) 9.1 (on 188). Between like-charged cases that differ only in the ion or the ligand, the 2741 changes were off by 121% of their measured mean size, and 93% of the 1754 of a power of ten or more had the right sign. Within one oxidation state, the 2708 changes were off by 120% of their measured mean size, and 93% of the 1736 of a power of ten or more had the right sign. The check of ωB97M-V, whose marks were 2 powers of ten, 50% and 85%, was missed. For the 172 with a ligand that we class, like this one, as binding by two donors, the mean error was +9.8, with a standard deviation of 4.6. For the 20 with this case's charges, the mean error was +22.1, with a standard deviation of 4.2. For the 59 with this ion, the mean error was +9.6, with a standard deviation of 5.4. For the 5 with this ligand, the mean error was +17.5, with a standard deviation of 4.3.", "log₁₀ K of binding": {"ωB97M-V": 33.9, "PBE0-D3(BJ)": 36.5, "r²SCAN-D4": 36.7, "LC-ωPBE-D3(BJ)": 37.0}, "agreement": "The 4 methods agree in sign, and span 3.1, or 9% of ωB97M-V's value. They share the structures and the model of the water, whose errors aren't in that spread.", "in_another_continuum": {"ωB97M-V in C-PCM": 52.0}}], "free_energy's_parts_kJ_per_mol": {"ωB97M-V energy in a vacuum": -3273.2, "ωB97M-V SMD solvation": 3116.0, "B3LYP-D4 nuclear motion, with spin and symmetry": -36.4, "total with no outer waters": -193.6, "ωB97M-V change to the model with outer waters": 110.1, "total with 12 outer waters": -83.5}, "species": [{"species": "[Cu(H₂O)₆]²⁺", "spin": "doublet", "spins_tried": ["doublet"], "ωB97M-V_⟨S²⟩": 0.751, "coordination_number": 6, "shape": "octahedral", "bonds_to_the_centre": [{"donor": "H₂O", "B3LYP-D4_lengths_Å": [2.022, 2.025, 2.027, 2.028, 2.302, 2.309], "ωB97M-V_bond_orders": [0.18, 0.18, 0.18, 0.18, 0.07, 0.07]}], "ωB97M-V_charges_e": {"Cu": 1.49, "H₂O, on average": 0.09}, "ωB97M-V_spin_on_the_centre": 0.81, "most_positive_proton": {"on": "O", "ωB97M-V_charge_e": 0.442, "B3LYP-D4_bond_length_Å": 0.973}, "ωB97M-V_levels_eV": {"highest filled": -11.1, "lowest empty": -1.126}, "ωB97M-V_dipole_D": 3.8, "ωB97M-V_SMD_solvation_energy_kJ_per_mol": -919.8, "B3LYP-D4_zero_point_energy_kJ_per_mol": 385.2, "B3LYP-D4_symmetric_stretch_of_the_bonds_to_the_centre_cm⁻¹": 373, "symmetry_number": 24, "searched": {"relaxations by the learned potential": 264, "constitutions ranked by DFT": 8, "forms that DFT began to relax": 6}, "other_forms": [{"form": "[Cu(H₂O)₅]²⁺", "spin": "doublet", "shape": "square pyramidal", "donors": {"H₂O": 5}, "free_energy_above_it_with_no_outer_waters_kJ_per_mol": {"ωB97M-V": 5.5, "PBE0-D3(BJ)": 2.9, "r²SCAN-D4": 5.8, "LC-ωPBE-D3(BJ)": -0.2}}, {"form": "[Cu(H₂O)₄]²⁺", "spin": "doublet", "shape": "square planar", "donors": {"H₂O": 4}, "free_energy_above_it_with_no_outer_waters_kJ_per_mol": {"ωB97M-V": 33.1, "PBE0-D3(BJ)": 29.0, "r²SCAN-D4": 35.6, "LC-ωPBE-D3(BJ)": 23.6}}], "its_clusters_with_outer_waters": [{"hydrogen_bonds_given_to_the_outer_waters": 12, "hydrogen_bonds_taken_from_them": 5, "ωB97M-V_charge_on_them_e": 0.58, "B3LYP-D4_bonds_to_the_centre_Å": {"H₂O": [2.018, 2.023, 2.03, 2.035, 2.403, 2.435]}, "ωB97M-V_chemical_potential_less_that_with_no_outer_waters_kJ_per_mol": -25.5}, {"hydrogen_bonds_given_to_the_outer_waters": 12, "hydrogen_bonds_taken_from_them": 4, "ωB97M-V_charge_on_them_e": 0.6, "B3LYP-D4_bonds_to_the_centre_Å": {"H₂O": [1.963, 1.994, 2.066, 2.082, 2.33, 2.508]}, "ωB97M-V_chemical_potential_less_that_with_no_outer_waters_kJ_per_mol": -27.8}, {"hydrogen_bonds_given_to_the_outer_waters": 12, "hydrogen_bonds_taken_from_them": 4, "ωB97M-V_charge_on_them_e": 0.62, "B3LYP-D4_bonds_to_the_centre_Å": {"H₂O": [2.004, 2.019, 2.022, 2.033, 2.425, 2.428]}, "ωB97M-V_chemical_potential_less_that_with_no_outer_waters_kJ_per_mol": -25.9}]}, {"species": "C₂H₄O₇P₂⁴⁻", "spin": "singlet", "the_ligands'_movable_protons_are_on": {"alcohol O": 1}, "most_positive_proton": {"on": "O", "ωB97M-V_charge_e": 0.375, "B3LYP-D4_bond_length_Å": 0.977}, "ωB97M-V_most_negative_donor's_charge_e": -1.23, "ωB97M-V_levels_eV": {"highest filled": -8.536, "lowest empty": 1.24}, "ωB97M-V_dipole_D": 9.44, "ωB97M-V_SMD_solvation_energy_kJ_per_mol": -3119.6, "B3LYP-D4_zero_point_energy_kJ_per_mol": 216.3, "symmetry_number": 1, "searched": {"relaxations by the learned potential": 264, "constitutions ranked by DFT": 2, "forms that DFT began to relax": 5}, "its_clusters_with_outer_waters": [{"hydrogen_bonds_given_to_the_outer_waters": 0, "hydrogen_bonds_taken_from_them": 15, "ωB97M-V_charge_on_them_e": -1.2, "ωB97M-V_chemical_potential_less_that_with_no_outer_waters_kJ_per_mol": -110.8}, {"hydrogen_bonds_given_to_the_outer_waters": 0, "hydrogen_bonds_taken_from_them": 14, "ωB97M-V_charge_on_them_e": -1.15, "ωB97M-V_chemical_potential_less_that_with_no_outer_waters_kJ_per_mol": -105.7}, {"hydrogen_bonds_given_to_the_outer_waters": 0, "hydrogen_bonds_taken_from_them": 15, "ωB97M-V_charge_on_them_e": -1.21, "ωB97M-V_chemical_potential_less_that_with_no_outer_waters_kJ_per_mol": -111.9}]}, {"species": "[Cu(C₂H₅O₇P₂)(OH)(H₂O)₂]²⁻", "spin": "doublet", "spins_tried": ["doublet"], "ωB97M-V_⟨S²⟩": 0.752, "coordination_number": 5, "shape": "square pyramidal", "opposite_each_other": ["H₂O and phosphoryl O of C₂H₅O₇P₂", "OH and phosphoryl O of C₂H₅O₇P₂"], "bonds_to_the_centre": [{"donor": "phosphoryl O of C₂H₅O₇P₂", "B3LYP-D4_lengths_Å": [1.959, 2.014], "ωB97M-V_bond_orders": [0.21, 0.19]}, {"donor": "OH", "B3LYP-D4_lengths_Å": [1.901], "ωB97M-V_bond_orders": [0.32]}, {"donor": "H₂O", "B3LYP-D4_lengths_Å": [2.108, 2.426], "ωB97M-V_bond_orders": [0.14, 0.06]}], "ωB97M-V_charges_e": {"Cu": 1.4, "C₂H₅O₇P₂": -2.63, "H₂O, on average": 0.01, "OH": -0.79}, "ωB97M-V_spin_on_the_centre": 0.74, "the_ligands'_movable_protons_are_on": {"phosphoryl O": 1, "alcohol O": 1}, "most_positive_proton": {"on": "O", "ωB97M-V_charge_e": 0.43, "B3LYP-D4_bond_length_Å": 0.971}, "ωB97M-V_levels_eV": {"highest filled": -9.344, "lowest empty": 0.136}, "ωB97M-V_dipole_D": 9.08, "ωB97M-V_SMD_solvation_energy_kJ_per_mol": -831.0, "B3LYP-D4_zero_point_energy_kJ_per_mol": 414.3, "symmetry_number": 0.5, "searched": {"relaxations by the learned potential": 1848, "constitutions ranked by DFT": 179, "forms that DFT began to relax": 45}, "other_forms": [{"form": "[Cu(C₂H₅O₇P₂)(OH)(H₂O)]²⁻", "spin": "doublet", "shape": "seesaw", "donors": {"phosphoryl O of C₂H₅O₇P₂": 2, "OH": 1, "H₂O": 1}, "the_ligands'_movable_protons_are_on": {"phosphoryl O": 1, "alcohol O": 1}, "free_energy_above_it_with_no_outer_waters_kJ_per_mol": {"ωB97M-V": 6.3, "PBE0-D3(BJ)": 2.1, "r²SCAN-D4": 5.9, "LC-ωPBE-D3(BJ)": 1.7}}, {"form": "[Cu(C₂H₅O₇P₂)(OH)(H₂O)₂]²⁻", "spin": "doublet", "shape": "square planar", "donors": {"phosphoryl O of C₂H₅O₇P₂": 1, "OH": 1, "H₂O": 2}, "the_ligands'_movable_protons_are_on": {"phosphoryl O": 1, "alcohol O": 1}, "free_energy_above_it_with_no_outer_waters_kJ_per_mol": {"ωB97M-V": 21.1, "PBE0-D3(BJ)": 13.7, "r²SCAN-D4": 14.0, "LC-ωPBE-D3(BJ)": 16.8}}], "B3LYP-D4_harmonic_wavenumbers_cm⁻¹": "41 51 65 80 101 119 127 140 163 177 184 190 198 208 224 229 230 243 249 280 285 308 315 326 334 340 402 430 440 446 461 479 501 521 533 555 561 637 764 780 789 838 869 914 950 998 1032 1080 1091 1116 1144 1161 1269 1303 1375 1436 1442 1556 1605 3034 3059 3114 3142 3275 3739 3751 3813 3817 3830", "B3LYP-D4_atoms_Å": "Cu 0.000 0.000 0.000; O 1.134 -0.162 1.657; P 1.783 0.869 2.578; O 3.006 1.580 1.816; O 2.285 0.334 3.882; C 0.561 2.230 2.781; C -0.673 1.732 3.540; O 1.225 3.271 3.524; P 0.109 2.892 1.098; O -0.722 1.770 0.427; O 1.441 3.095 0.350; O -0.687 4.156 1.316; H -0.388 1.409 4.553; H -1.149 0.888 3.024; H -1.411 2.544 3.629; O 1.621 1.090 -1.440; O 0.349 -1.807 -0.479; O -1.486 -0.032 -1.495; H 2.473 0.654 -1.294; H -1.227 -0.605 -2.236; H 0.995 -2.154 0.152; H 2.621 2.214 1.137; H 0.657 4.059 3.499; H 1.641 1.895 -0.857; H -1.610 0.852 -1.878", "its_clusters_with_outer_waters": [{"hydrogen_bonds_given_to_the_outer_waters": 6, "hydrogen_bonds_taken_from_them": 13, "ωB97M-V_charge_on_them_e": -0.56, "B3LYP-D4_bonds_to_the_centre_Å": {"phosphoryl O of C₂H₅O₇P₂": [1.967, 2.025], "OH": [1.927], "H₂O": [2.051, 2.386]}, "ωB97M-V_chemical_potential_less_that_with_no_outer_waters_kJ_per_mol": -52.8}], "the_first_cluster's_B3LYP-D4_atoms_Å": "Cu 0.000 0.000 0.000; O 0.420 0.307 1.957; P 0.687 1.576 2.764; O 2.005 2.293 2.206; O 0.854 1.334 4.236; C -0.669 2.776 2.386; C -2.005 2.247 2.914; O -0.313 4.007 3.037; P -0.707 2.999 0.542; O -1.093 1.635 -0.058; O 0.724 3.418 0.184; O -1.751 4.048 0.188; H -1.965 2.149 4.009; H -2.243 1.265 2.484; H -2.813 2.946 2.655; O 2.486 2.339 -1.568; O 1.367 -1.353 -0.122; O -0.399 -0.143 -2.007; H 2.848 1.577 -1.059; H 0.189 -0.820 -2.420; H 1.294 -1.990 0.616; H 1.765 2.804 1.377; H -0.530 4.803 2.497; H 1.854 2.753 -0.931; H -0.218 0.721 -2.470; O -1.846 -1.436 0.474; H -1.818 -1.594 1.438; H -2.610 -0.840 0.322; O -0.884 -1.735 3.123; H -0.400 -0.964 2.737; H -0.992 -1.468 4.062; O -4.430 3.403 0.169; H -4.356 2.435 0.054; H -3.485 3.686 0.193; O -0.842 -0.377 5.567; H -0.222 0.253 5.124; H -0.325 -0.771 6.285; O 1.023 5.910 -0.793; H 1.958 6.085 -0.973; H 0.995 4.993 -0.413; O -0.882 6.270 1.446; H -1.360 5.594 0.905; H -0.094 6.448 0.898; O 3.382 0.351 0.202; H 3.120 0.876 0.978; H 2.660 -0.340 0.116; O 1.071 -3.324 2.010; H 1.856 -3.331 2.577; H 0.385 -2.847 2.534; O -3.594 0.675 -0.245; H -3.781 0.507 -1.181; H -2.699 1.104 -0.235; O 0.120 3.547 5.785; H 0.447 2.692 5.433; H -0.150 3.983 4.953; O 1.389 -2.136 -2.589; H 0.956 -2.996 -2.692; H 1.433 -1.970 -1.590; O -0.982 4.607 -2.464; H -0.226 5.158 -2.180; H -1.422 4.411 -1.607; O 0.275 2.168 -3.219; H -0.195 2.991 -2.952; H 1.134 2.206 -2.735"}], "run_times": ["a search by a learned potential (OrbMol-v2, with a cheap continuum), with single points by B3LYP-D4 in C-PCM water in PySCF, 2 runs (3 to 19 atoms): 18 to 197 s each on 8 vCPUs (AMD EPYC).", "relaxation of the likeliest forms by B3LYP-D4 in C-PCM water, in PySCF, 2 runs (15 to 19 atoms): 344 to 597 s each on 8 vCPUs (AMD EPYC).", "a search by a learned potential (OrbMol-v2, with a cheap continuum), with single points and forces by B3LYP-D4 in C-PCM water in PySCF (19 atoms): 230 s on 8 vCPUs (AMD EPYC).", "relaxation of the likeliest forms by B3LYP-D4 in C-PCM water, in PySCF (3 atoms): 17 s on 4 vCPUs (AMD EPYC).", "vibrations by B3LYP-D4 in C-PCM water, in PySCF (3 atoms): 5 s on 4 vCPUs (AMD EPYC).", "def2-TZVPD single points in PySCF, in four functionals in SMD water, and in ωB97M-V also in C-PCM and a vacuum, 8 runs (3 to 19 atoms): 11 to 1,368 s each on 4 vCPUs (AMD EPYC).", "vibrations by B3LYP-D4 in C-PCM water, in PySCF, 5 runs (13 to 22 atoms): 98 to 1,362 s each on 16 vCPUs (AMD EPYC, Intel Xeon).", "a search of outer waters by a learned potential (OrbMol-v2, with a cheap continuum), 8 runs (51 to 64 atoms): 739 to 1,665 s each on 32 vCPUs (AMD EPYC, Intel Xeon).", "relaxation with outer waters by B3LYP-D4 in C-PCM water, in PySCF, 6 runs (51 to 55 atoms): 835 to 1,481 s each on 16 vCPUs (AMD EPYC).", "vibrations with outer waters by B3LYP-D4 in C-PCM water, in PySCF, 22 runs (51 to 64 atoms): 1,742 to 4,401 s each on 32 vCPUs (AMD EPYC, Intel Xeon).", "def2-TZVPD single points in PySCF, in three functionals in SMD water, 3 runs (55 atoms): 1,244 to 1,498 s each on 16 vCPUs (AMD EPYC).", "a search by a learned potential (OrbMol-v2, with a cheap continuum), with single points by B3LYP-D4 in C-PCM water in PySCF, 2 runs (15 to 28 atoms): 89 to 1,124 s each on 16 vCPUs (AMD EPYC, Intel Xeon).", "def2-TZVPD single points in PySCF, in three functionals in SMD water, 4 runs (51 to 61 atoms): 578 to 1,725 s each on 32 vCPUs (AMD EPYC, Intel Xeon).", "relaxation of the likeliest forms by B3LYP-D4 in C-PCM water, in PySCF, 6 runs (25 to 31 atoms): 1,248 to 2,280 s each on 16 vCPUs (AMD EPYC, Intel Xeon).", "a search by a learned potential (OrbMol-v2, with a cheap continuum), with single points and forces by B3LYP-D4 in C-PCM water in PySCF, 2 runs (28 to 31 atoms): 1,375 to 1,426 s each on 16 vCPUs (AMD EPYC).", "a search by a learned potential (OrbMol-v2, with a cheap continuum and a closed-shell stand-in for the centre), with single points by B3LYP-D4 in C-PCM water in PySCF (28 atoms): 1,009 s on 16 vCPUs (Intel Xeon).", "a search by a learned potential (OrbMol-v2, with a cheap continuum and a closed-shell stand-in for the centre), with single points and forces by B3LYP-D4 in C-PCM water in PySCF, 2 runs (25 to 31 atoms): 1,513 to 2,122 s each on 16 vCPUs (AMD EPYC, Intel Xeon).", "def2-TZVPD single points in PySCF, in four functionals in SMD water, and in ωB97M-V also in C-PCM and a vacuum, 12 runs (22 to 28 atoms): 886 to 1,655 s each on 8 vCPUs (AMD EPYC, Intel Xeon).", "vibrations by B3LYP-D4 in C-PCM water, in PySCF, 2 runs (25 atoms): 795 to 1,140 s each on 32 vCPUs (AMD EPYC, Intel Xeon).", "a search for forms with more bound waters by a learned potential (OrbMol-v2, with a cheap continuum), with single points by B3LYP-D4 in C-PCM water in PySCF (28 atoms): 88 s on 16 vCPUs (AMD EPYC).", "relaxation with outer waters by B3LYP-D4 in C-PCM water, in PySCF, 4 runs (61 to 64 atoms): 1,856 to 2,397 s each on 32 vCPUs (AMD EPYC).", "a search of outer waters by a learned potential (OrbMol-v2, with a cheap continuum), with a closed-shell stand-in for the centre, 2 runs (61 to 64 atoms): 1,436 to 1,636 s each on 32 vCPUs (AMD EPYC, Intel Xeon).", "def2-TZVPD single points in PySCF, in three functionals in SMD water (64 atoms): 1,964 s on 60 vCPUs (AMD EPYC)."]}